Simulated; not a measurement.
{"formula": "Sc2ZrCu3", "space_group": "P4/mmm", "property": "relaxed structure and formation energy", "method": {"name": "r²SCAN", "program": "dft", "known_error": "On alloys and other crystals with few anions or none in our tests, it missed measured formation enthalpies by 0.05 eV per atom and volumes by 1.5% on average. Its competing phases and elements may have used any of our builds. Put on one zero, their energies agreed within 0.13 meV per atom in nine of ten, but about one magnetic run in fifty ended in another state."}, "notes": ["A learned potential took the relaxation's first steps, and DFT finished it. No distortion of lower symmetry was looked for, except any that an order of spins or orbitals brings, so the crystal may be unstable against one.", "The hull is built from a list of measured and predicted phases of these elements, in the same method. Most of those were relaxed by a learned potential and then loosely by DFT, which in a few left the potential's cell as it was.", "In our tests the cohesive energies of 22 transition metals missed by 0.4 eV per atom on average, and a compound carries its elements' errors in proportion.", "The states at the Fermi level are averaged over about 0.1 eV.", "A label such as Cu1 counts that element's sites, in the structure's order.", "The formation energy is relative to hcp Sc (ferromagnetic in r²SCAN, unlike the real metal; the moments lower that metal by about 40 meV per Sc atom), ω-Zr (lower in r²SCAN than its usual form) and fcc Cu.", "Our list of phases has no other structure of this formula, so none was compared.", "r²SCAN can give a metal moments that are too large, or that the real one lacks, and can choose the wrong order."], "caution": "Some of these results are doubtful; see the notes after them.", "values": {"formation_energy_eV_per_atom": -0.211, "energy_above_hull_meV_per_atom": 23, "cohesive_energy_eV_per_atom": 4.45, "band_gap_eV": 0.0, "states_at_fermi_level_per_eV_per_atom": 0.65, "unenhanced_sommerfeld_coefficient_mJ_per_K2_per_mol_of_atoms": 1.53, "density_g_per_cm3": 6.03, "volume_Å3_per_atom": 17.06, "magnetic_order": "antiferromagnetic", "kind_of_order_is_decided_in_this_method": false, "net_moment_μB_per_formula_unit": 0.0, "dimensions_of_bonding": 3, "is_polar": false, "nearest_neighbours_Å": {"Sc–Cu": 2.79, "Zr–Cu": 2.84}, "neighbours": {"Sc": "8 Cu (4 at 2.79 and 4 at 2.80 Å), 5 Sc at 3.23 Å and 1 Zr at 3.29 Å", "Zr": "8 Cu at 2.84 Å, 4 Zr at 3.23 Å and 2 Sc at 3.29 Å", "Cu1": "8 Sc at 2.80 Å and 6 Cu (2 at 3.22 and 4 at 3.23 Å)", "Cu2": "4 Sc at 2.79 Å, 4 Zr at 2.84 Å and 5 Cu (1 at 3.22 and 4 at 3.23 Å)"}, "lowest_mixture_of_other_formulas": [{"formula": "ScCu", "space_group": "Pm-3m", "share_of_atoms": 0.667, "formation_energy_eV_per_atom": -0.27, "structure_is_from": "the Materials Project"}, {"formula": "Zr7Cu10", "space_group": "Cmce", "share_of_atoms": 0.218, "formation_energy_eV_per_atom": -0.183, "structure_is_from": "the Materials Project"}, {"formula": "Zr2Cu", "space_group": "I4/mmm", "share_of_atoms": 0.115, "formation_energy_eV_per_atom": -0.128, "structure_is_from": "the Materials Project"}], "energy_above_that_mixture_meV_per_atom": 23}, "structure": {"cell": {"a": 3.229, "c": 9.819}, "sites": [["Sc", "2g", 0, 0, 0.3353], ["Zr", "1a", 0, 0, 0], ["Cu", "1d", 0.5, 0.5, 0.5], ["Cu", "2h", 0.5, 0.5, 0.1719]], "relaxed_in": "r²SCAN", "before_relaxation": {"source": "a calculated one from the Alexandria database", "space_group": "P4/mmm", "cell": {"a": 3.241, "c": 9.928}, "sites": [["Sc", "2g", 0, 0, 0.3352], ["Zr", "1a", 0, 0, 0], ["Cu", "1d", 0.5, 0.5, 0.5], ["Cu", "2h", 0.5, 0.5, 0.1721]]}}, "notes_on_the_results": {"notes": ["The relaxed crystal is itself among the listed phases, one from Alexandria.", "The magnetic order is undecided, since the lowest states are too close to rank with confidence."]}, "run_times": {"relaxation_and_ground_state": ["The learned potential PET-MAD, first guess at the structure, which DFT may not use (6 atoms): 14 s on 4 vCPUs (AMD EPYC).", "r²SCAN single point, 9 runs: from 7 s (6 atoms, 100 k-points, spin-polarised) to 25 s (12 atoms, 242 k-points, spin-polarised, light settings) on 4 vCPUs (AMD EPYC), summing to 2.1 min.", "r²SCAN single point, 5 runs (spin-polarised): from 17 s (12 atoms, 256 k-points, light settings) to 40 s (24 atoms, 128 k-points, light settings) on 16 vCPUs (AMD EPYC), summing to 2.2 min.", "r²SCAN relaxation, 4 runs (spin-polarised, 4 steps): from 10 s (6 atoms, 384 k-points) to 30 s (12 atoms, 484 k-points) on 16 vCPUs (AMD EPYC), summing to 68 s.", "r²SCAN single point, 2 runs (12 atoms, spin-polarised, light settings): 26 s (243 k-points) and 43 s (216 k-points) on 4 vCPUs (AMD EPYC).", "r²SCAN single point with band energies (12 atoms, 484 k-points, bands at 126 k-points, spin-polarised): 30 s on 16 vCPUs (AMD EPYC).", "Together these used 75 vCPU-minutes."]}}